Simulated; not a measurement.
{"formula": "MnSe2I12", "space_group": "C2/m", "property": "phonon spectrum", "method": {"name": "harmonic phonons by finite displacements in r²SCAN+U+rVV10", "program": "Our DFT code for the forces and phonopy 4.13 for the interpolation, with our own scripts for the force constants and sums", "known_error": "In our tests of r²SCAN, 11 of 136 crystals with a measured structure had an imaginary mode, and in 7 crystals whose lowest mode was at 20i to 73i cm⁻¹, VASP's lay within 9 cm⁻¹ of it."}, "notes": ["The electrons are smeared by 0.15 eV, which weakens any anomaly that comes from the Fermi surface.", "The zone's boundary is listed only where a wave doubles the cell.", "r²SCAN can invent an imaginary mode in a magnetic metal: in our test it gave a stable ferromagnet (hcp Co) a large one, in two programs.", "The k-points can move a metal's low modes far: in our tests a denser mesh raised one by half in one metal, and made a large imaginary one real in another.", "A negative frequency is an imaginary one.", "Wavevectors q are in the reciprocal axes of the conventional cell.", "The values leave out spin–orbit coupling.", "The remaining notes are on the crystal's structure and ground state.", "r²SCAN+U+rVV10 can choose the wrong magnetic order, or give one to a crystal that really has none."], "caution": "Some of these results are doubtful; see the notes after them.", "structure": {"cell": {"a": 13.143, "b": 12.702, "c": 8.37, "beta": 93.43}, "sites": [["Mn", "2a", 0, 0, 0], ["Se", "4i", 0.2784, 0, 0.7657], ["I", "4i", 0.2163, 0, 0.4505], ["I", "4i", 0.2309, 0, 0.0969], ["I", "8j", 0.0442, 0.1507, 0.7688], ["I", "8j", 0.0981, 0.3326, 0.2236]], "relaxed_in": "r²SCAN+U+rVV10 (U = 1.7 eV on Mn)", "starting_structure": "a calculated one, made by putting other elements into a structure from the Materials Project or the Crystallography Open Database and relaxing it with the learned potential PET-OMat"}, "values": {"has_imaginary_modes": true, "most_imaginary_frequency_cm-1": -91, "most_imaginary_at": "q = (0, 0, 1/3)", "highest_frequency_cm-1": 190, "optical_frequencies_at_gamma_cm-1": [-11, -6, 8, 24, 24, 27, 28, 35, 36, 39, 42, 42, 49, 50, 51, 51, 53, 58, 58, 62, 71, 71, 74, 75, 76, 83, 84, 89, 94, 94, 105, 108, 136, 137, 152, 153, 157, 160, 165, 165, 178, 190], "frequencies_at_zone_boundary_cm-1": {"q = (0, 0, 1/2)": [-20, -19, -13, 12, 16, 21, 24, 25, 27, 29, 31, 35, 39, 41, 41, 44, 46, 49, 51, 56, 57, 58, 63, 64, 69, 72, 73, 74, 77, 87, 90, 94, 95, 95, 99, 121, 124, 145, 146, 154, 159, 162, 164, 178, 189], "q = (1/2, 1/2, 1/2)": [-18, -17, -5, 12, 19, 19, 25, 28, 28, 31, 32, 34, 37, 38, 39, 43, 49, 51, 52, 56, 57, 59, 66, 68, 69, 71, 72, 78, 80, 87, 89, 92, 95, 111, 115, 119, 121, 144, 145, 157, 162, 163, 166, 174, 190], "q = (1, 0, 0)": [-16, -16, 16, 19, 21, 25, 25, 33, 33, 33, 35, 39, 39, 41, 43, 44, 47, 48, 52, 58, 58, 59, 63, 72, 73, 73, 76, 78, 80, 85, 86, 109, 111, 120, 123, 132, 132, 152, 153, 161, 164, 165, 168, 177, 187], "q = (1, 0, 1/2)": [-15, -13, -3, 10, 14, 15, 22, 29, 32, 34, 36, 36, 40, 42, 42, 44, 48, 48, 50, 59, 59, 60, 64, 66, 70, 73, 78, 79, 79, 87, 88, 101, 103, 109, 111, 125, 126, 144, 144, 158, 164, 165, 168, 176, 187], "q = (1/2, 1/2, 0)": [-14, -13, 6, 13, 17, 22, 27, 27, 33, 33, 34, 36, 38, 40, 41, 43, 47, 50, 55, 56, 58, 59, 65, 68, 70, 72, 74, 77, 84, 85, 86, 100, 101, 117, 120, 133, 133, 152, 153, 160, 164, 164, 168, 175, 190]}, "dispersion_cm-1": {"(ζ, 0, 0)": {"ζ = 0": [-11, -6, 0, 0, 0, 8, 24, 24, 27, 28, 35, 36, 39, 42, 42, 49, 50, 51, 51, 53, 58, 58, 62, 71, 71, 74, 75, 76, 83, 84, 89, 94, 94, 105, 108, 136, 137, 152, 153, 157, 160, 165, 165, 178, 190], "ζ = 1/2*": [-14, -12, 11, 14, 19, 20, 24, 26, 31, 31, 34, 37, 40, 42, 43, 46, 47, 51, 51, 55, 57, 58, 62, 70, 73, 73, 76, 78, 82, 84, 87, 101, 102, 112, 115, 134, 135, 152, 154, 159, 161, 166, 167, 178, 188], "ζ = 1": [-16, -16, 16, 19, 21, 25, 25, 33, 33, 33, 35, 39, 39, 41, 43, 44, 47, 48, 52, 58, 58, 59, 63, 72, 73, 73, 76, 78, 80, 85, 86, 109, 111, 120, 123, 132, 132, 152, 153, 161, 164, 165, 168, 177, 187]}, "(0, ζ, 0)": {"ζ = 0": [-11, -6, 0, 0, 0, 8, 24, 24, 27, 28, 35, 36, 39, 42, 42, 49, 50, 51, 51, 53, 58, 58, 62, 71, 71, 74, 75, 76, 83, 84, 89, 94, 94, 105, 108, 136, 137, 152, 153, 157, 160, 165, 165, 178, 190], "ζ = 1/2*": [-15, -13, 12, 16, 21, 23, 25, 30, 30, 31, 33, 36, 38, 40, 42, 42, 46, 51, 54, 57, 58, 59, 65, 68, 70, 73, 73, 77, 84, 85, 87, 105, 105, 112, 115, 133, 134, 152, 154, 160, 162, 164, 168, 175, 189], "ζ = 1": [-16, -16, 16, 19, 21, 25, 25, 33, 33, 33, 35, 39, 39, 41, 43, 44, 47, 48, 52, 58, 58, 59, 63, 72, 73, 73, 76, 78, 80, 85, 86, 109, 111, 120, 123, 132, 132, 152, 153, 161, 164, 165, 168, 177, 187]}, "(0, 0, ζ)": {"ζ = 0": [-11, -6, 0, 0, 0, 8, 24, 24, 27, 28, 35, 36, 39, 42, 42, 49, 50, 51, 51, 53, 58, 58, 62, 71, 71, 74, 75, 76, 83, 84, 89, 94, 94, 105, 108, 136, 137, 152, 153, 157, 160, 165, 165, 178, 190], "ζ = 1/4*": [-17, -16, -6, 10, 20, 21, 21, 23, 28, 29, 30, 39, 39, 40, 42, 46, 48, 50, 51, 53, 57, 59, 63, 67, 72, 73, 74, 76, 81, 85, 88, 94, 95, 100, 103, 126, 127, 151, 152, 156, 159, 163, 165, 178, 190], "ζ = 1/2": [-20, -19, -13, 12, 16, 21, 24, 25, 27, 29, 31, 35, 39, 41, 41, 44, 46, 49, 51, 56, 57, 58, 63, 64, 69, 72, 73, 74, 77, 87, 90, 94, 95, 95, 99, 121, 124, 145, 146, 154, 159, 162, 164, 178, 189]}}, "density_of_states": {"bin_width_cm-1": 10, "percent_of_modes": [1, 6, 8, 10, 9, 9, 6, 9, 6, 3, 3, 3, 3, 1, 2, 5, 7, 2, 2], "percent_imaginary": 4.7}, "mean_frequency_cm-1": null, "zero_point_energy_meV_per_atom": null, "vibrational_entropy_J_per_K_mol_atoms": null, "isochoric_heat_capacity_J_per_K_mol_atoms": null}, "ground_state": {"method": "r²SCAN+U+rVV10", "program": "our DFT code", "energy_above_hull_meV_per_atom": 100, "magnetic_order": "ferromagnetic", "kind_of_order_is_decided_in_this_method": false}, "notes_on_the_results": {"notes": ["The force constants are from frozen waves at 6 distinct wavevectors, on a superlattice that is at least 16 Å across. The softest waves were calculated again with more k-points. One more wave was calculated, where the interpolation was imaginary.", "There are imaginary modes at 7 of the 7 wavevectors that were calculated. The lowest calculated mode is 91i cm⁻¹ at q = (0, 0, 1/3). It has 81% of its kinetic energy on I and 16% on Se. I moves furthest. So the crystal, as calculated, would distort at 0 K, unless zero-point motion prevents it. Heat can make such a structure stable, which harmonic phonons can't show.", "The sums over the modes don't count as values, since they need every mode to be real. With every imaginary mode, which is 4.7% of all, taken as a real one of the same size, the sums over the zone give a mean frequency of 76 cm⁻¹, a zero-point energy of 14.2 meV per atom, and at 298 K an entropy of 56.6 and a heat capacity of 24.5 J/(K·mol of atoms). The lowest gap in the spectrum runs from 137 to 144 cm⁻¹.", "It's calculated as a metal, without LO–TO splitting, so if the real crystal has a gap, the top of each band of modes may be too low.", "The forces are those of its calculated ferromagnetic order at 0 K.", "The dispersion's lines are in the reciprocal axes of the conventional cell, and run from Γ up to the wave that doubles the primitive cell. A point with * is interpolated, which is least sure for the lowest branches, and can make a real mode imaginary. Here the interpolation may well make the lowest modes too soft.", "The remaining notes are on the crystal's structure and ground state.", "The crystal's relaxation moved far from the starting structure.", "The crystal's relaxation began in space group R-3m with 15 atoms in the primitive cell, and didn't keep that symmetry.", "The crystal's strongest bonds, judged by their lengths, formed layers before its relaxation, and now form a three-dimensional network.", "The magnetic order is undecided, since the orders that were compared may have ended in different structures or states.", "The crystal comes out as a metal with its U, which suits insulators: a U favours moments, and an order of charges or orbitals that would open a gap can be missed."]}, "run_times": {"this_property": ["Our DFT code, r²SCAN+U+rVV10 single point, 199 runs (spin-polarised): from 57 s (15 atoms, 64 k-points) to 14 min (30 atoms, 64 k-points) on 16 vCPUs, summing to 14 h.", "phonopy, phonon spectrum and thermal properties from given force constants (15 atoms): 2 s on 4 vCPUs (AMD EPYC).", "phonopy, phonon density of states from given force constants (15 atoms): 1 s on 4 vCPUs (AMD EPYC).", "phonopy, phonon dispersion from given force constants (15 atoms): 2 s on 4 vCPUs (AMD EPYC).", "Together these used 232 vCPU-hours."]}}